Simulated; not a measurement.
{"formula": "Ba2TiSnO6", "space_group": "Fm-3m", "property": "point defect", "of": {"defect": "O vacancy"}, "method": {"name": "HSE06 supercell at one k-point, with the atoms held where r²SCAN left them after a search in PBEsol, and corrected for its size", "program": "VASP 6.6.1, with our DFT code for the band gap and the permittivities, and pydefect 0.10.1 for the correction", "known_error": "Seven anion vacancies' levels were 0.5 eV from measured ones on average."}, "notes": ["Charges from +2 to −2 were calculated, in a supercell of 60 atoms whose images lie 9.9 Å apart. There, at one mean-value k-point, away from Γ, VASP relaxed twelve defect structures with PBEsol, and then, with r²SCAN, the best at each charge that the defect held. A relaxation stops, often at its first step in the second functional, once it is predicted to gain under 4 meV more in the first or 8 meV in the second, and that gain is counted. One that runs out of steps may have up to 50 meV left. The size correction (after Kumagai and Oba) uses a static permittivity of 30.", "VASP then ran HSE06 on three of the defect's structures and on the perfect cell, with the atoms held. Those are the states that were stable in r²SCAN or might become so, and the hybrid hasn't tested any other charge. The valence-band top is the perfect cell's highest level, moved by r²SCAN's step from its k-point to the true top, and the gap of 4.5 eV is HSE06's by our DFT code. These values leave out spin–orbit coupling, which hardly changes the ground state's gap.", "In such a compound of Ti, HSE06's gap may be too wide as well as too narrow, and the levels' depths err with it.", "The remaining notes are on the crystal's structure and ground state.", "In a wide-gap oxide of Ti, V, Nb, Ta, Mo or W, the gap in r²SCAN is typically 0 to 15% below the measured edge of absorption, by our tests."], "values": {"host_band_gap_eV": 4.48, "stable_charges": [2, 0], "transition_levels": [{"charges": "+2/0", "above_valence_band_eV": 2.63, "below_conduction_band_eV": 1.86}]}, "structure": {"cell": {"a": 8.124}, "sites": [["Ba", "8c", 0.25, 0.25, 0.25], ["Ti", "4a", 0, 0, 0], ["Sn", "4b", 0.5, 0.5, 0.5], ["O", "24e", 0.2441, 0, 0]], "relaxed_in": "r²SCAN", "starting_structure": "a calculated one from the Alexandria database"}, "ground_state": {"method": "r²SCAN", "program": "our DFT code", "energy_above_hull_meV_per_atom": 0, "magnetic_order": "none"}, "notes_on_the_results": {"notes": ["As the Fermi level rises through the gap, the defect's charge goes from +2 to 0. (+2/0) lies 2.63 eV above the valence-band top and 1.86 eV below the conduction-band bottom. It takes more than one electron at once (negative U), and there the charge +1 lies 0.14 eV higher. No negative state was found to be stable in the gap.", "Counting from the valence-band top, the study from r²SCAN's energies, in the same gap, has (+2/0) at 2.62 eV.", "At a charge of +2, its nearest Ti (at first 1.98 Å away) moves about 0.25 Å outwards, and its nearest Sn (at first 2.08 Å away) moves about 0.15 Å outwards. At a charge of 0, its nearest Ti (at first 1.98 Å away) moves about 0.2 Å outwards, and its nearest Sn (at first 2.08 Å away) moves about 0.2 Å inwards."]}, "run_times": {"this_property": ["Our DFT code, HSE06 single point (10 atoms, 4×4×4 k-mesh): 8 s on 16 vCPUs (AMD EPYC).", "Our DFT code, r²SCAN single point with band energies (10 atoms, 5×5×5 k-mesh, bands at 4 k-points): 8 s on 4 vCPUs (Intel Xeon).", "Our DFT code, r²SCAN DFPT Γ-point phonons, permittivity and Born charges with their ground state (10 atoms, 4×4×4 k-mesh, further k-points of its own for the field's response): 24 s on 4 vCPUs (AMD EPYC).", "pydefect, finite-size charge corrections, 13 runs: 1 to 2 s each on 4 vCPUs (AMD EPYC), summing to 24 s.", "Its runs, timed or not, include those on the perfect crystal, and the semilocal search for the defect's structures."]}}